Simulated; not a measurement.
{"property": "formation energy and charge levels of a defect in a 2D semiconductor or insulator", "host": "monolayer WSe₂ (2H)", "formula": "WSe2", "defect": "Ag on a site of Se", "symbol": "Ag_Se", "series": ["Atoms on a site of Se, in monolayer WSe₂, with what is put in changing", "Monolayers with Ag on the site of an anion, with the host changing"], "method": "Plane-wave PAW DFT in our DFT code, on a free-standing monolayer that repeats only in its plane, with no symmetry and no vibrations. r²SCAN+rVV10 made 66 rough relaxations in a cell of 48 sites at one k-point, from different sites, remade bonds, random moves and net spins, and from the lowest neutral shapes among 120 relaxations in the learned potential PET-MAD and in another. r²SCAN+rVV10 relaxed the lowest few at each charge in the main cell of 108 sites at Γ, and HSE06, which has no dispersion here, relaxed the lowest few of those, and each charge's shape at the next. r²SCAN+rVV10 also tried HSE06's lowest. rev-vdW-DF2 relaxed only r²SCAN+rVV10's lowest, or failing that HSE06's. Each of these three functionals has its own lattice, which is held. Forces were brought under 0.025 eV/Å. The charges from −2 to +2 were tried. The screened hybrid is a single point on HSE06's structure. It is r²SCAN with a share of exact exchange that follows the sheet's calculated screening, from 6% at short range to 100% at long range. Spin–orbit coupling is only in the values that name it, which are single points with any moment along the normal. Each listed charge's lowest state in the main cell was tested by our DFT code's search for lower electronic states. A charged cell is corrected to a lone defect by our own form of the dielectric-slab correction (after Komsa and others, Phys. Rev. X 4, 031044), with r²SCAN+rVV10's static polarisabilities and the far atoms' potentials.", "lab_check_and_known_error": "This kind missed its lab check for levels, sites and ionisation energies, and passed it for the type of doping. The levels were measured by tunnelling in Mo and W dichalcogenides on substrates, while these sheets are free, and are themselves uncertain by 0.1 to 0.35 eV. With spin–orbit shifts added, HSE06's one-electron levels missed 21 measured depths by 0.30 eV on average (14% of the gap, against a mark of 10%), mostly by being shallower, and ordered 87% of clearly different pairs rightly. Its charge transition levels missed 12 by 0.29 eV (15%), the screened hybrid's by 0.27 (14%), and both ordered only 55% rightly. HSE06 had the measured type of doping in 24 of 26 cases, and the site, shape or spin in 10 of 14, some of them measured on thicker crystals, and two hosts' ionisation energies missed by 3% on average. Before doubtful measurements were set aside those were 25 of 29, 10 of 15 and, for three hosts, 6%. No formation energy was checked against a measurement. In r²SCAN+rVV10, and mostly in Mo and W dichalcogenides, a cell about twice as large moved formation energies and levels by 0.02 eV on average (under 1% of the mean energy or gap), though a shallow carrier's can move by 0.2. In that functional VASP repeated 49 formation energies to 0.02 eV on average (0.7% of their mean size), and 99 levels to under 0.01 eV (0.3% of the gap). In 59 cases from across this kind, a search with three times the starts found an HSE06 state that was over 0.1 eV lower (4% of a typical gap) at 10 of 195 charges, by up to 0.85 eV, though at none in a Mo or W dichalcogenide.", "definitions": "A defect counts as named while its guests stay near their sites and no other atom leaves its own by most of a bond. Other defects of the same atoms, such as swaps, weren't searched in full. Charge transition levels are thermodynamic, between the lowest shapes and spins found at each charge, and include the weakly screened energy of charging a sheet in vacuum. Of the band gaps, only the screened hybrid's and G₀W₀'s have that energy too, so a level just beyond another method's edge (a negative depth) can be inside a free sheet's gap. The screened hybrid's depths can be a few tenths of an eV too large, as its gap is mostly wider than G₀W₀'s and lacks spin–orbit coupling. A substrate or a dielectric would narrow the gap, and make donors and acceptors shallower. A carrier spreads over the cell if its mean weight on the outer half of the atoms is over 60% of that on all. A charge that is only such a carrier isn't counted, and a method that doesn't hold a charge has no value for its levels. A defect that is positive at mid-gap acts as a donor, and one that is negative as an acceptor, while a neutral one may still be a deep trap. There two charges are given where a level lies within 0.1 eV, and a neutral defect's spread carrier counts as given up. The screening length is 2π times the in-plane polarisability. One-electron levels are Kohn–Sham eigenvalues above that method's valence band, aligned by the far atoms with no charge correction. They're among the ten bands on either side of the last filled one, less those that spread over the cell. Without spin or spin–orbit coupling each holds two electrons. HSE06's solid reservoirs have r²SCAN+rVV10's cells, which are scaled to its own minimum unless they hold layers, chains or molecules. In a limit that is rich in one of the host's elements, the monolayer sets the other's, and no further compound is considered. A method in which the monolayer is unstable against its elements has no such limits. Heights count from the bent sheet, and nearest atoms are in Å from the defect's middle, with z along the normal. Moments are Hirshfeld's. A small v is a vacancy.", "notes": ["At the charge +2, r²SCAN+rVV10 didn't hold a further hole at the defect.", "In r²SCAN+rVV10 the level to the charge -2 lies well inside the conduction band, and isn't listed."], "host_values": {"lattice_constants_Å": {"HSE06": [3.287], "r²SCAN+rVV10": [3.299], "rev-vdW-DF2": [3.304]}, "bonds_in_HSE06_Å": {"W–Se": [2.52]}, "band_gap_eV": {"HSE06": 2.08, "screened hybrid": 2.58, "r²SCAN+rVV10": 1.7, "rev-vdW-DF2": 1.6, "r²SCAN+rVV10 with spin–orbit coupling": 1.41, "G₀W₀ from r²SCAN, on HSE06's structure": 2.35}, "valence_band_from_the_vacuum_eV": {"HSE06": -5.47, "screened hybrid": -5.77, "r²SCAN+rVV10": -5.34, "rev-vdW-DF2": -5.31, "r²SCAN+rVV10 with spin–orbit coupling": -5.09}, "static_screening_length_in_r²SCAN+rVV10_Å": 44.1, "formation_energy_eV_per_formula_unit": {"HSE06": -1.94, "r²SCAN+rVV10": -1.62, "rev-vdW-DF2": -1.48}}, "formation_energy_when_neutral_eV": {"from fcc Ag and solid Se (P3_121)": {"HSE06": 3.45, "r²SCAN+rVV10": 3.61, "rev-vdW-DF2": 3.34}, "on the two limits": "They are lower bounds, since a guest's own compounds with the host's elements may form first, which can raise them by several eV.", "W-rich, with Ag from fcc Ag": {"HSE06": 2.48, "r²SCAN+rVV10": 2.8, "rev-vdW-DF2": 2.6}, "Se-rich, with Ag from fcc Ag": {"HSE06": 3.45, "r²SCAN+rVV10": 3.61, "rev-vdW-DF2": 3.34}}, "charge_with_the_Fermi_level_at_mid_gap": {"HSE06": "0", "screened hybrid": "0", "r²SCAN+rVV10": "0", "rev-vdW-DF2": "0"}, "charges_stable_within_the_gap": {"HSE06": [1, 0, -1], "screened hybrid": [1, 0, -1]}, "charge_transition_levels": [{"transition": "(+1/0)", "from_the_vacuum_eV": {"HSE06": -4.76, "screened hybrid": -4.78, "r²SCAN+rVV10": -4.79, "rev-vdW-DF2": -4.81, "r²SCAN+rVV10 with spin–orbit coupling": -4.77}, "above_the_valence_band_eV": {"HSE06": 0.72, "screened hybrid": 0.98, "r²SCAN+rVV10": 0.56, "rev-vdW-DF2": 0.51, "r²SCAN+rVV10 with spin–orbit coupling": 0.32}, "below_the_conduction_band_eV": {"HSE06": 1.36, "screened hybrid": 1.59, "r²SCAN+rVV10": 1.15, "rev-vdW-DF2": 1.09, "r²SCAN+rVV10 with spin–orbit coupling": 1.09}}, {"transition": "(0/-1)", "from_the_vacuum_eV": {"HSE06": -3.8, "screened hybrid": -3.81, "r²SCAN+rVV10": -3.82, "rev-vdW-DF2": -3.82, "r²SCAN+rVV10 with spin–orbit coupling": -3.8}, "above_the_valence_band_eV": {"HSE06": 1.67, "screened hybrid": 1.96, "r²SCAN+rVV10": 1.52, "rev-vdW-DF2": 1.49, "r²SCAN+rVV10 with spin–orbit coupling": 1.29}, "below_the_conduction_band_eV": {"HSE06": 0.4, "screened hybrid": 0.62, "r²SCAN+rVV10": 0.18, "rev-vdW-DF2": 0.11, "r²SCAN+rVV10 with spin–orbit coupling": 0.12}}], "agreement_of_the_methods": "HSE06, r²SCAN+rVV10 and rev-vdW-DF2 agree on the sign of the formation energy from the elements, and span 0.27 eV, or 7% of the largest. HSE06, screened hybrid, r²SCAN+rVV10 and rev-vdW-DF2 agree on its charge at mid-gap. From the vacuum, the 4 functionals' (+1/0) levels span 0.05 eV, or 2% of HSE06's gap. From the vacuum, the 4 functionals' (0/-1) levels span 0.02 eV, or 1% of HSE06's gap.", "states": [{"charge": 1, "method": "HSE06", "net_spin_μB": 0, "structure": "One Ag lies 0.48 Å outwards from a site of Se, with 3 W at 2.85 Å.", "Bader_charges_e": ["Ag +0.10"], "one_electron_levels_in_the_gap_eV": {"HSE06": ["1.35 (×2): empty, 63% on W, 28% on Se, 9% on Ag"], "r²SCAN+rVV10 with spin–orbit coupling": ["0.68 (×2): empty", "0.79 (×2): empty"]}, "charge_correction_eV": 0.79, "nearest_atoms": ["Ag 0.00 0.00 2.09", "W 0.00 -1.84 -0.08", "W 1.59 0.92 -0.08", "W -1.60 0.92 -0.08", "Se 3.22 0.00 1.62", "Se 1.60 2.79 1.62", "Se -3.22 0.00 1.62", "Se 1.61 -2.79 1.62", "Se -1.62 -2.79 1.62", "Se -1.61 2.79 1.62", "Se 0.00 0.00 -1.77"]}, {"charge": 0, "method": "HSE06", "net_spin_μB": 1, "structure": "One Ag lies 0.44 Å outwards from a site of Se, with 3 W at 2.81, 2.83 and 2.87 Å.", "largest_moments_μB": ["W 0.48", "W 0.24", "Ag 0.07"], "Bader_charges_e": ["Ag +0.08"], "one_electron_levels_in_the_gap_eV": {"HSE06": ["0.76: up, filled, 63% on W, 28% on Se, 9% on Ag", "1.64: up, empty, 65% on W, 26% on Se, 9% on Ag", "1.74: down, empty, 63% on W, 29% on Se, 9% on Ag", "1.78: down, empty, 64% on W, 27% on Se, 9% on Ag"], "r²SCAN+rVV10 with spin–orbit coupling": ["0.59: filled", "1.02: empty", "1.05: empty", "1.16: empty"]}, "nearest_atoms": ["Ag 0.00 0.00 2.05", "W 1.57 0.98 -0.06", "W -1.55 1.02 -0.08", "W 0.05 -1.88 -0.12", "Se 3.22 0.03 1.62", "Se -3.18 0.05 1.61", "Se -1.58 -2.77 1.61", "Se 1.61 2.85 1.64", "Se 1.64 -2.78 1.62", "Se -1.58 2.87 1.64", "Se 0.01 0.02 -1.76"]}, {"charge": -1, "method": "HSE06", "net_spin_μB": 2, "structure": "One Ag lies 0.38 Å outwards from a site of Se, with 3 W at 2.83 Å.", "largest_moments_μB": ["W 0.54", "W 0.54", "W 0.54", "Ag 0.15", "W -0.07", "W -0.07", "W -0.07"], "Bader_charges_e": ["Ag +0.03"], "one_electron_levels_in_the_gap_eV": {"HSE06": ["1.01 (×2): up, filled, 64% on W, 27% on Se, 9% on Ag"], "r²SCAN+rVV10 with spin–orbit coupling": ["0.81: filled", "0.91: filled", "1.38: empty"]}, "charge_correction_eV": 0.71, "nearest_atoms": ["Ag 0.00 0.00 1.99", "W 0.00 -1.91 -0.09", "W -1.66 0.95 -0.09", "W 1.65 0.95 -0.09", "Se -3.24 0.00 1.63", "Se 1.62 -2.80 1.63", "Se 3.24 0.00 1.63", "Se -1.62 2.80 1.63", "Se 1.62 2.80 1.63", "Se -1.62 -2.80 1.63", "Se 0.00 0.00 -1.72"], "next_states_found": [{"higher_by_eV": {"HSE06": 0.12}, "net_spin_μB": 0, "structure": "One Ag lies 0.42 Å outwards and 0.09 Å sideways from a site of Se, with 3 W at 2.81 (×2) and 2.84 Å and 1 Se at 3.18 Å."}]}], "run_times": ["r²SCAN+rVV10 single point in our DFT code (48 atoms): 18 s on 4 vCPUs (AMD EPYC).", "r²SCAN+rVV10 rough relaxations of the search, up to eight in turn, in our DFT code, 17 runs (48 atoms): 75 to 3,032 s each on 4 vCPUs (AMD EPYC, Intel Xeon).", "relaxations with a learned potential, and not DFT (48 atoms): 5 s on one shared H100.", "relaxations with the learned potential PET-MAD, and not DFT (48 atoms): 103 s on 16 vCPUs (AMD EPYC).", "r²SCAN+rVV10 single point in our DFT code, 5 runs (108 atoms): 36 to 130 s each on 16 vCPUs (AMD EPYC, Intel Xeon).", "r²SCAN+rVV10 relaxation in our DFT code, 8 runs (108 atoms): 104 to 410 s each on 16 vCPUs (AMD EPYC, Intel Xeon).", "HSE06 single point in our DFT code (108 atoms): 14 s on one H200.", "HSE06 relaxation in our DFT code, 5 runs (108 atoms): 120 to 2,258 s each on 16 vCPUs (AMD EPYC, Intel Xeon).", "HSE06 search for a lower electronic state in our DFT code, 3 runs (108 atoms): 37 to 48 s each on one H200.", "r²SCAN+rVV10 search for a lower electronic state in our DFT code, 4 runs (108 atoms): 275 to 548 s each on 16 vCPUs (AMD EPYC, Intel Xeon).", "screened hybrid single point in our DFT code (108 atoms): 24 s on one H100.", "screened hybrid single point with a search for a lower electronic state in our DFT code (108 atoms): 6,740 s on 16 vCPUs (Intel Xeon).", "rev-vdW-DF2 single point in our DFT code (108 atoms): 27 s on 16 vCPUs (AMD EPYC).", "rev-vdW-DF2 relaxation with a search for a lower electronic state in our DFT code, 3 runs (108 atoms): 78 to 362 s each on 16 vCPUs (AMD EPYC).", "r²SCAN+rVV10 spin–orbit single point in our DFT code (108 atoms): 14 s on one H100.", "r²SCAN+rVV10 spin–orbit single point with a search for a lower electronic state in our DFT code, 3 runs (108 atoms): 274 to 2,424 s each on 32 vCPUs (AMD EPYC).", "screened hybrid single point with a search for a lower electronic state in our DFT code, in which at least one calculation stopped for want of memory, 2 runs (108 atoms): 2,302 to 6,927 s each on 16 vCPUs (AMD EPYC, Intel Xeon).", "screened hybrid single point with a search for a lower electronic state in our DFT code, 2 runs (108 atoms): 4,754 to 6,846 s each on 60 vCPUs (Intel Xeon).", "HSE06 search for a lower electronic state in our DFT code (108 atoms): 144 s on one H100."]}